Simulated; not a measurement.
{"material": "amorphous Fe₅₇B₂₅P₁₈", "nominal_atomic_percent": {"B": 25.0, "Fe": 57.0, "P": 18.0}, "how_its_cells_were_made": "The learned potential PET-OMat-S 1.0 cooled 4 melts of about 100 atoms (starting temperature 2100 to 2400 K) at 59 to 67 K/ps, with its pressure corrected to DFT's, to 45% of their starting temperature, and then to 300 K in a few ps. VASP, in r²SCAN at one k-point, with collinear spin from a ferromagnetic start, then relaxed each glass's atoms and volume at 0 K. So fast a quench leaves more disorder than a real glass has, and the composition may really crystallise or unmix.", "cell": "Number 4 of 4. One cell's values scatter about the glass's.", "atoms_in_the_cell": {"B": 26, "Fe": 58, "P": 18}, "structure": {"method": "A learned potential's quench, relaxed in r²SCAN by VASP.", "cubic_cell_side_angstrom": 10.156, "positions_angstrom": {"B": [[6.34, 1.24, 5.38], [4.67, 2.22, 1.83], [8.3, 8.35, 6.57], [6.92, 0.0, 9.39], [6.11, 1.13, 8.33], [4.61, 1.8, 8.9], [9.65, 1.91, 10.15], [8.5, 0.56, 0.11], [0.55, 8.37, 4.2], [8.82, 9.92, 7.23], [3.11, 0.97, 8.45], [1.77, 3.75, 6.77], [6.33, 1.47, 2.23], [1.27, 7.36, 5.47], [4.65, 3.88, 6.87], [2.81, 0.04, 1.51], [1.66, 0.06, 7.72], [3.2, 9.71, 3.16], [6.9, 1.94, 6.92], [4.47, 4.81, 4.02], [5.11, 7.4, 9.38], [0.19, 3.19, 6.22], [0.52, 6.79, 8.42], [3.07, 4.91, 6.67], [0.37, 8.28, 9.23], [6.48, 8.4, 9.63]], "Fe": [[3.33, 8.28, 1.47], [1.09, 3.03, 1.31], [0.38, 6.93, 2.57], [9.78, 8.95, 0.88], [0.62, 2.93, 8.48], [0.25, 8.46, 7.15], [9.66, 3.31, 3.46], [9.42, 7.21, 5.11], [8.79, 8.62, 3.03], [6.91, 7.91, 5.08], [0.95, 1.68, 4.62], [4.76, 1.53, 6.74], [2.09, 5.4, 8.53], [6.41, 5.22, 3.89], [6.04, 1.69, 0.22], [3.59, 9.41, 7.2], [0.05, 0.17, 9.05], [1.06, 9.81, 2.87], [1.49, 7.1, 0.31], [2.54, 5.54, 4.42], [2.57, 7.99, 3.96], [4.88, 9.69, 4.68], [8.16, 1.31, 8.37], [8.45, 2.0, 5.4], [3.43, 3.36, 5.18], [4.82, 0.11, 2.0], [6.69, 9.85, 6.76], [2.85, 1.63, 2.82], [8.66, 6.4, 7.31], [3.31, 3.19, 8.21], [4.64, 5.56, 8.31], [4.86, 5.63, 5.81], [5.13, 2.05, 3.93], [9.31, 9.73, 5.16], [8.35, 8.67, 8.79], [4.76, 7.07, 3.71], [2.78, 7.02, 6.75], [6.42, 7.48, 7.62], [6.04, 3.29, 8.28], [8.54, 4.72, 5.36], [5.64, 7.63, 1.22], [0.68, 5.51, 6.46], [4.77, 9.74, 9.42], [0.06, 1.15, 6.87], [8.28, 2.08, 1.68], [1.72, 9.56, 5.61], [3.32, 1.72, 0.34], [6.24, 3.44, 5.63], [7.17, 9.73, 1.25], [3.73, 5.94, 0.42], [6.13, 3.51, 2.03], [7.76, 5.54, 1.63], [2.25, 1.72, 6.73], [3.56, 4.06, 2.21], [7.21, 0.39, 3.77], [9.07, 3.79, 0.02], [8.54, 3.54, 7.41], [2.25, 9.55, 9.65]], "P": [[9.97, 4.84, 1.65], [4.72, 7.87, 5.92], [9.83, 5.1, 8.75], [2.58, 6.37, 2.33], [8.03, 6.52, 3.67], [6.17, 8.73, 3.05], [7.49, 3.37, 3.69], [3.26, 1.0, 4.92], [5.42, 5.57, 1.95], [1.11, 0.86, 0.89], [9.39, 0.94, 3.29], [0.27, 5.31, 4.25], [7.97, 7.56, 0.65], [6.71, 5.17, 7.12], [6.96, 3.83, 0.05], [1.74, 3.5, 3.43], [3.25, 7.6, 8.94], [2.57, 3.95, 0.06]]}}, "density": {"method": "The volume that VASP's r²SCAN gave after the learned potential's quench.", "known_error": "Against 31 measured amorphous metals it was 3% high on average, and its root-mean-square error in a change was 9%.", "g_per_cm3": 6.46}}